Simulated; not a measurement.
{"formula": "CaZnGe", "space_group": "P-6m2", "property": "Seebeck coefficient against doping and temperature", "of": {"carriers": "electrons"}, "method": {"name": "Boltzmann equation at a constant relaxation time, on HSE06's bands with spin–orbit coupling, as our own script fitted them to its levels and r²SCAN's", "program": "The DFT code and BoltzTraP2 26.3.1", "known_error": "In our tests on five undoped semimetals at 300 K, it had the wrong sign in two, and missed the measured coefficients by 8 to 79 μV/K, while it gave another, Fe₂VAl, a false gap of about 1 eV. In later tests with the DFT code on ScAs and WSi₂, whose bands overlap by over 1 eV, it had the right signs, and missed their small coefficients by up to 7 μV/K. Our only test on a doped crystal whose bands overlap by over 0.1 eV in r²SCAN was Cu₃SbSe₄, which is really a semiconductor, and there it missed measured coefficients by up to 370 μV/K. Our checks add no k-points between the lines that a note describes, so a value can occasionally be off by several times what they show, above all where many bands cross near an edge, as in a supercell."}, "notes": ["Each mass is that of one parabolic band with as many electrons and the same conductivity or Seebeck coefficient. Those are of the electrons alone, and count the undoped crystal's own among them.", "The values without an axis are for grains of all orientations side by side.", "While one sign of carrier conducts, the coefficient depends on how the relaxation time changes with energy, and not on its length. The second set of values has scattering in proportion to the density of states, which in doped crystals missed measurements by more, nearly always falling short, and sometimes had the wrong sign. Among undoped semimetals it had the measured sign in CoSi, NbP, NbAs, TaAs and ScAs, but on r²SCAN's bands not in Fe₂VAl.", "Doping only moves the Fermi level in the static crystal's bands, which is crude at 10²¹ per cm³. Phonon drag and polarons are left out, and whether the crystal can be so doped or so heated isn't calculated."], "caution": "Some of these results are doubtful; see the notes after them.", "structure": {"cell": {"a": 4.229, "c": 12.68}, "sites": [["Ca", "1a", 0, 0, 0], ["Ca", "2g", 0, 0, 0.3347], ["Zn", "1d", "1/3", "2/3", 0.5], ["Zn", "2i", "2/3", "1/3", 0.1663], ["Ge", "1f", "2/3", "1/3", 0.5], ["Ge", "2h", "1/3", "2/3", 0.1718]], "relaxed_in": "r²SCAN", "starting_structure": "a calculated one from the Open Quantum Materials Database"}, "values": {"net_doping_per_cm3": [1e+18, 1e+19, 1e+20, 1e+21], "seebeck_coefficient_microvolt_per_K": {"300 K": [-13, -13, -13, -9], "600 K": [-10, -10, -11, -13], "900 K": [0, -1, -2, -9]}, "seebeck_coefficient_with_scattering_by_density_of_states_microvolt_per_K": {"300 K": [46, 45, 36, -5], "600 K": [78, 78, 75, 29], "900 K": [74, 74, 75, 52]}, "seebeck_coefficient_by_axis_microvolt_per_K": {"a": {"300 K": [-8, -8, -9, -8], "600 K": [-4, -4, -5, -10], "900 K": [6, 6, 4, -6]}, "c": {"300 K": [-47, -46, -45, -19], "600 K": [-59, -59, -57, -30], "900 K": [-58, -58, -56, -33]}}, "conductivity_over_relaxation_time_1e18_per_ohm_m_s": {"300 K": [80, 80, 81, 92], "600 K": [81, 81, 82, 90], "900 K": [85, 85, 85, 89]}, "conductivity_over_relaxation_time_by_axis_1e18_per_ohm_m_s": {"a": {"300 K": [110, 110, 110, 120], "600 K": [110, 110, 110, 120], "900 K": [110, 110, 110, 120]}, "c": {"300 K": [28, 28, 29, 42], "600 K": [27, 27, 28, 38], "900 K": [26, 26, 27, 34]}}, "undoped_seebeck_coefficient_microvolt_per_K": {"300 K": -13, "600 K": -10, "900 K": 0}, "undoped_seebeck_coefficient_with_scattering_by_density_of_states_microvolt_per_K": {"300 K": 46, "600 K": 78, "900 K": 74}, "undoped_seebeck_coefficient_by_axis_microvolt_per_K": {"a": {"300 K": -8, "600 K": -4, "900 K": 6}, "c": {"300 K": -47, "600 K": -59, "900 K": -58}}, "undoped_conductivity_over_relaxation_time_1e18_per_ohm_m_s": {"300 K": 79, "600 K": 81, "900 K": 85}, "undoped_conductivity_over_relaxation_time_by_axis_1e18_per_ohm_m_s": {"a": {"300 K": 110, "600 K": 110, "900 K": 110}, "c": {"300 K": 28, "600 K": 27, "900 K": 26}}, "undoped_carriers_of_each_sign_per_cm3": {"300 K": 5.8e+20, "600 K": 6.2e+20, "900 K": 6.9e+20}, "fermi_level_above_the_conduction_band_bottom_eV": {"300 K": [0.09, 0.1, 0.1, 0.18], "600 K": [0.08, 0.08, 0.09, 0.18], "900 K": [0.06, 0.07, 0.08, 0.17]}, "conductivity_mass_in_electron_masses": {"300 K": [0.73, 0.73, 0.74, 0.85], "600 K": [0.81, 0.81, 0.82, 0.92], "900 K": [0.9, 0.9, 0.91, 1.0]}, "seebeck_mass_in_electron_masses": {"300 K": [2.3, 2.3, 2.3, 1.7], "600 K": [2.0, 2.0, 1.9, 1.6], "900 K": [1.7, 1.7, 1.7, 1.4]}, "highest_power_factor_over_relaxation_time_1e10_W_per_m_K2_s": {"300 K": 1.4, "600 K": 1.7, "900 K": 0.78}, "doping_at_that_power_factor_per_cm3": {"300 K": 3e+20, "600 K": 7e+20, "900 K": 1e+21}, "seebeck_coefficient_at_that_power_factor_microvolt_per_K": {"300 K": -13, "600 K": -14, "900 K": -9}, "overlap_of_these_bands_eV": 0.78}, "ground_state": {"method": "r²SCAN", "program": "dft", "energy_above_hull_meV_per_atom": 19, "magnetic_order": "none"}, "notes_on_the_results": {"notes": ["The bands are r²SCAN's, corrected by a fit to HSE06's own levels at 38 k-points. Near the edges the fit misses a point that is left out of it by about 4 meV, on average.", "The bands have an overlap of 0.78 eV, against an overlap of 0.86 eV in r²SCAN with spin–orbit coupling. A narrow gap or an overlap can change much with the method, and these results with it. HSE06 was made self-consistent on a thin k-mesh, which can widen a narrow gap by about 0.05 eV.", "The sums count the calculated bands' states within 1.2 eV of the band edges, with BoltzTraP2's limit on the Fermi function's argument (fd._FD_XMAX) set to 60. For the second set, our script finds the mean squared velocity at each energy in bins of 0.005 meV, on up to eight randomly shifted k-meshes.", "BoltzTraP2 interpolated the bands from 1,092 k-points that symmetry leaves distinct, and misses further points in and around the overlap by about 1 meV. The crystal's lattice planes lie up to 12.7 Å apart, so each k-point near a band edge was put on a line of 12 across the zone, at right angles to those planes. As a check, the sums were repeated with lines of half as many, and with a Fourier series that is smoother from one line to the next, and on a coarser mesh of the interpolated bands, each time with other random shifts. That changes the given tables of Seebeck coefficients and conductivities by 1% or less, with a coefficient's size taken as at least 86 μV/K and at most 500.", "If the real crystal has a gap, even HSE06 may leave it too narrow or closed, since the structure was relaxed without one, which can move the bonds that set it.", "The undoped crystal's own electrons and holes change the coefficient by 10 μV/K or more up to 10²¹ per cm³ at 300 K, up to 10²¹ at 600 K and up to 10²¹ at 900 K, and the second set's often at heavier doping and lower temperature too. Those values hang on the overlap, and on giving electrons and holes the same relaxation time.", "The undoped values hang on the overlap, and the coefficient above all on the assumption that electrons and holes have the same relaxation time. At 300 and 600 K the two sets disagree even in its sign, so the bands alone don't settle it.", "The highest power factor is sought among the dopings of 10¹⁷ to 10²¹ per cm³ that give the coefficient the carriers' own sign, and leave the Fermi level within 0.5 eV of the overlap. At 900 K it is still rising at one of those limits. At 300, 600 and 900 K its coefficient is under 100 μV/K in size, so the carriers' own conduction of heat would leave a poor thermoelectric.", "The remaining notes are on the crystal's structure and ground state.", "The crystal lies 19 meV per atom above another structure of this formula, one from the Materials Project in space group P6_3/mmc."]}, "run_times": {"this_property": ["r²SCAN+SOC single point with band energies, 11 runs (9 atoms, 400 k-points): from 16 s (bands at 8 k-points) to 56 s (bands at 123 k-points) on 16 vCPUs (AMD EPYC), summing to 6.9 min.", "Gaussian-process model of a hybrid's correction to the bands, 3 runs: 2 to 3 s each on 4 vCPUs (AMD EPYC), summing to 7 s.", "HSE06+SOC single point with band energies, 2 runs (9 atoms, 32 k-points, light settings): 3.7 min (bands at 12 k-points) and 4.5 min (bands at 18 k-points) on 16 vCPUs (AMD EPYC).", "r²SCAN+SOC single point with band energies, 4 runs (9 atoms, 400 k-points): from 66 s to 95 s (both of those: bands at 114 k-points) on 16 vCPUs (Intel Xeon), summing to 5.7 min.", "BoltzTraP2, band interpolation and Boltzmann transport, 4 runs (9 atoms, 20 bands): from 53 s to 1.7 min (both of those: 1,092 irreducible k-points) on 4 vCPUs, summing to 5.1 min.", "Together these used 5.9 vCPU-hours."]}}